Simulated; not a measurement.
{"layers_of": "N", "formula": "N", "series": "Only the coverage changes.", "face": "Al₃Ta(110)", "about": "Part of a network of reactions for the thermal atomic layer deposition of Al3Ta on itself. The slab was cut from the crystal at rev-vdW-DF2's lattice (a = 3.846, c = 8.550 Å), and is 8.1 Å thick, with its lowest 57% of atoms held and Al outermost. In rev-vdW-DF2 it had the lowest surface energy of 23 endings of 9 low-index faces that aren't polar, each in its smallest cell, at chemical potentials midway between those of the film's equilibria with its two neighbouring solids. In rev-vdW-DF2's tests of this slab with Cl, CO and an adatom, a finer k-mesh than the energies' moved an energy of adsorption by up to 0.01 eV (0.7%), a wider cell (where the site was the same) by 0.01 eV (0.6%), and more held layers by 0.04 eV (2.3%), where the percentages are of those energies' mean size.", "method": "Plane-wave PAW DFT in our DFT code. rev-vdW-DF2 made the structures and vibrations, from starts that learned potentials proposed, and r²SCAN+rVV10, optB88-vdW and RPBE are single points on those structures. optB88-vdW is close kin to rev-vdW-DF2, so their agreement shows little. RPBE has no dispersion, so it binds large fragments too weakly, to the slab and to each other. A star marks what is adsorbed. Energies are electronic, with no zero-point energy unless they say so. PET-MAD ran with D3 dispersion. The slab is Al66Ta18, with its lowest 48 atoms held, in a cell of 1.40 nm² by 22.5 Å, with a dipole correction. Its k-mesh is 2×2 shifted for structures and 3×3 for energies, which are extrapolated from a Gaussian smearing of 0.2 eV. Each energy had a search for lower electronic states. rev-vdW-DF2's also tested for a magnet, and the other methods have spin only where it found one. Each layer is the lowest that was found with every copy whole and touching the slab, and with no atom of the slab over about 1.8 Å from its site. It has to repeat with the cell, so an order that doesn't fit is missed. Copies may not come within bonding distance, of about 1.25 single bonds, except by metal, Si or B atoms, or as bare P. Nothing here tests a layer against breaking up, or against a compound of the film.", "known_errors": ["Against 9 binding energies of H, O and small molecules on Ru, Rh and Ir, derived from measurements, the mean absolute error was 0.33 eV (29% of the mean size) in rev-vdW-DF2, 0.49 (43%) in r²SCAN+rVV10, 0.33 (29%) in optB88-vdW and 0.29 (25%) in RPBE. In rev-vdW-DF2, all of them were too strong. RPBE's error is mostly that of NH₃ and two alkanes, which it binds too weakly or not at all. In rev-vdW-DF2, 7 differences between them of over 0.2 eV (0.61 on average) were 25% off, and 100% had the right sign. So rev-vdW-DF2 missed our pass mark (0.2 eV and 25%, with differences under 50% off and 85% right in sign). Trends between faces are barely tested. No measured case had a halogen, a precursor or a large ligand, or was on Mo or a compound.", "Against the 7 densest layers seen in vacuum on Ru and Rh, the mean absolute error was 0.10 of a layer (17% of the mean size) in rev-vdW-DF2, 0.14 (23%) in r²SCAN+rVV10, 0.10 (17%) in optB88-vdW and 0.08 (14%) in RPBE. Ours end where one more molecule binds by under 30 kT, partly at assumed temperatures, and Cl's and Br's were 56% and 31% too dense in rev-vdW-DF2, though slow sticking may limit the measured ones. Against 2 measured falls of binding with coverage on Ru, the mean absolute error was 0.18 eV (41% of the mean size) in rev-vdW-DF2, 0.15 (34%) in r²SCAN+rVV10, 0.18 (40%) in optB88-vdW and 0.07 (16%) in RPBE. So rev-vdW-DF2 met our pass mark (20% in the layers, and 0.2 eV and 50% in the falls). No measured case was of a large ligand, or on Mo or a compound.", "For 42 random fragments and faces, a search twice as long from another seed differed by 0.010 eV a copy on average over 216 counts (4% of their mean change with coverage), and 0.24 at worst, where no atom of the slab had moved by over 0.8 Å. Where one had, it was 0.037 eV a copy on average over 69 counts (11% of their mean change with coverage), and 0.23 at worst.", "In 54 random cases with no spin in the narrower cells, VASP's r²SCAN+rVV10 gave the changes in a copy's mean energy with coverage within 0.011 eV of this program's on average (2.4% of their mean size), and 0.05 eV at worst."], "search": "At each count the learned potential PET-MAD began 64 to 112 relaxations, of ordered and random arrangements and of changes to the lowest. Another learned potential also ranked the lowest, with short anneals. DFT relaxed up to 4 of each count, and a lower one may exist.", "reaction": "½ N2(g) → N*", "how_to_read": "A further copy's energy is the mean for those added since the row before. Structures have z from the clean slab's highest atom. Only the last listed copy vibrates, with everything else still, and it needn't be a typical one.", "clean_face_in_rev-vdW-DF2": {"sides_Å": [[10.88, 0.0], [-2.72, 12.82]], "repeats_of_its_smallest_cell": 6, "work_function_eV": 4.01, "highest_atoms_Å": "Ta 2.72 0.00 -1.26; Ta 8.16 0.00 -1.26; Ta 5.44 4.28 -1.26; Ta 0.00 4.27 -1.26; Ta 2.72 8.55 -1.26; Ta 8.16 8.55 -1.26; Al 5.44 0.00 -1.05; Al 0.00 0.00 -1.05; Al 8.16 4.28 -1.05; Al 2.72 4.27 -1.05; Al 5.44 8.55 -1.05; Al 0.00 8.55 -1.05; Al 6.80 2.14 0.00; Al 1.36 2.14 0.00; Al -1.36 6.41 0.00; Al 4.08 6.41 0.00; Al 6.80 10.69 0.00; Al 1.36 10.69 0.00; Al 4.08 2.14 0.00; Al 9.52 2.14 0.00; Al 6.80 6.41 0.00; Al 1.36 6.41 0.00; Al 4.08 10.69 0.00; Al -1.36 10.69 0.00"}, "layers": [{"copies": 1, "per_nm²": 0.7, "each_further_copy_eV": {"rev-vdW-DF2": -0.85, "r²SCAN+rVV10": -0.86, "optB88-vdW": -0.94, "RPBE": -0.39, "range": "0.55 eV, 72% of their mean size (0.09 eV without RPBE)", "signs": "agree"}, "in_rev-vdW-DF2": {"copies_by_their_bonds": {"N to 2 Al and 1 Ta": 1}, "bonds_to_the_slab_Å": {"N–Al": "1.83", "N–Ta": "2.06"}, "mean_bader_charge_e": -2.0, "work_function_eV": 4.12, "largest_move_of_a_slab_atom_Å": 0.22, "the_last_copy's_wavenumbers_cm-1": "418 457 661", "structure_Å": "N 5.44 5.61 0.56"}}, {"copies": 3, "per_nm²": 2.2, "each_further_copy_eV": {"rev-vdW-DF2": -1.07, "r²SCAN+rVV10": -1.07, "optB88-vdW": -1.19, "RPBE": -0.54, "range": "0.65 eV, 67% of their mean size (0.12 eV without RPBE)", "signs": "agree"}, "mean_of_all_copies_eV": {"rev-vdW-DF2": -1.0, "r²SCAN+rVV10": -1.0, "optB88-vdW": -1.11, "RPBE": -0.49}, "in_rev-vdW-DF2": {"copies_by_their_bonds": {"N to 2 Al and 1 Ta": 2, "N to 3 Al and 1 Ta": 1}, "bonds_to_the_slab_Å": {"N–Al": "1.83 to 1.92", "N–Ta": "2.03 to 2.13"}, "to_the_nearest_other_copy_Å": "3.14", "work_function_eV": 4.16, "largest_move_of_a_slab_atom_Å": 0.6, "the_last_copy_is_bonded": "N to 3 Al and 1 Ta", "the_last_copy's_wavenumbers_cm-1": "432 501 587", "structure_Å": "N 5.40 5.66 0.53; N 5.40 11.44 0.54; N 4.23 8.55 0.15"}}, {"copies": 6, "per_nm²": 4.3, "mean_of_all_copies_eV": {"rev-vdW-DF2": -0.92, "r²SCAN+rVV10": -0.93, "optB88-vdW": -1.04, "RPBE": -0.41}, "in_rev-vdW-DF2": {"copies_by_their_bonds": {"N to 2 Al and 1 Ta": 4, "N to 3 Al and 1 Ta": 2}, "bonds_to_the_slab_Å": {"N–Al": "1.78 to 1.90", "N–Ta": "1.95 to 2.33"}, "to_the_nearest_other_copy_Å": "2.65 to 3.31", "copies_under_a_slab_atom": 2, "work_function_eV": 4.04, "largest_move_of_a_slab_atom_Å": 1.37, "the_last_copy_is_bonded": "N to 3 Al and 1 Ta", "the_last_copy's_wavenumbers_cm-1": "337 553 728", "structure_Å": "N 8.21 10.11 1.03; N 5.22 5.65 0.63; N 4.69 8.85 0.03; N 8.26 6.80 1.12; N 2.54 7.42 0.63; N 7.21 3.93 0.21"}}, {"copies": 9, "per_nm²": 6.5, "mean_of_all_copies_eV": {"rev-vdW-DF2": -0.89, "r²SCAN+rVV10": -0.89, "optB88-vdW": -1.01, "RPBE": -0.37}, "in_rev-vdW-DF2": {"copies_by_their_bonds": {"N to 2 Al and 1 Ta": 5, "N to 3 Al and 1 Ta": 4}, "bonds_to_the_slab_Å": {"N–Al": "1.78 to 1.95", "N–Ta": "1.94 to 2.21"}, "to_the_nearest_other_copy_Å": "2.63 to 3.22", "copies_under_a_slab_atom": 2, "work_function_eV": 4.23, "largest_move_of_a_slab_atom_Å": 1.37, "the_last_copy_is_bonded": "N to 2 Al and 1 Ta", "the_last_copy's_wavenumbers_cm-1": "332 464 842", "structure_Å": "N 0.87 8.52 -0.03; N 7.97 10.26 1.06; N 3.64 12.73 0.10; N 8.15 7.13 1.00; N 5.22 2.62 0.91; N 9.00 4.29 0.03; N 5.14 5.63 0.94; N 0.75 0.25 0.17; N 0.13 11.57 0.68"}}, {"copies": 12, "per_nm²": 8.6, "mean_of_all_copies_eV": {"rev-vdW-DF2": -0.88, "r²SCAN+rVV10": -0.92, "optB88-vdW": -1.0, "RPBE": -0.39}, "in_rev-vdW-DF2": {"copies_by_their_bonds": {"N to 2 Al and 1 Ta": 7, "N to 3 Al and 1 Ta": 2, "N to 4 Al": 2, "N to 3 Al and 2 Ta": 1}, "bonds_to_the_slab_Å": {"N–Al": "1.78 to 2.16", "N–Ta": "1.92 to 2.53"}, "to_the_nearest_other_copy_Å": "2.70 to 3.39", "copies_under_a_slab_atom": 3, "work_function_eV": 4.23, "largest_move_of_a_slab_atom_Å": 1.61, "the_last_copy_is_bonded": "N to 2 Al and 1 Ta", "the_last_copy's_wavenumbers_cm-1": "455 498 642", "structure_Å": "N 8.80 9.31 1.08; N 3.29 7.96 0.90; N 5.64 10.79 1.52; N 0.21 6.49 1.30; N 0.00 3.12 1.19; N 8.38 6.69 0.13; N 5.91 8.35 0.34; N 8.10 1.01 1.10; N 5.57 5.30 0.56; N 7.96 3.62 0.28; N 3.59 10.67 -0.39; N 2.71 1.18 0.62"}}, {"copies": 15, "per_nm²": 10.8, "mean_of_all_copies_eV": {"rev-vdW-DF2": -0.85, "r²SCAN+rVV10": -0.89, "optB88-vdW": -0.99, "RPBE": -0.31}, "in_rev-vdW-DF2": {"copies_by_their_bonds": {"N to 3 Al and 1 Ta": 7, "N to 2 Al and 1 Ta": 6, "N to 3 Al": 1, "N to 2 Al": 1}, "bonds_to_the_slab_Å": {"N–Al": "1.73 to 2.00", "N–Ta": "1.90 to 2.36"}, "to_the_nearest_other_copy_Å": "2.62 to 3.21", "copies_under_a_slab_atom": 7, "work_function_eV": 4.45, "largest_move_of_a_slab_atom_Å": 1.51, "the_last_copy_is_bonded": "N to 2 Al", "the_last_copy's_wavenumbers_cm-1": "172 616 795", "structure_Å": "N 8.04 7.26 0.42; N 1.64 4.44 -0.07; N 8.39 2.81 1.21; N 5.39 5.63 1.11; N 1.48 1.58 -0.90; N 7.17 13.08 0.21; N 5.30 2.70 1.18; N 2.50 7.30 0.85; N 1.56 9.65 -0.74; N 6.69 0.25 0.26; N 8.32 10.05 0.63; N 4.92 8.07 0.02; N 5.51 10.96 0.45; N 0.21 11.86 0.53; N 2.77 10.63 2.09"}}, {"copies": 16, "per_nm²": 11.5, "mean_of_all_copies_eV": {"rev-vdW-DF2": -0.98, "r²SCAN+rVV10": -1.03, "optB88-vdW": -1.1, "RPBE": -0.45}, "in_rev-vdW-DF2": {"copies_by_their_bonds": {"N to 2 Al and 1 Ta": 6, "N to 4 Al and 1 Ta": 5, "N to 3 Al and 2 Ta": 2, "N to 3 Al and 1 Ta": 2, "N to 4 Al": 1}, "bonds_to_the_slab_Å": {"N–Al": "1.78 to 2.50", "N–Ta": "1.89 to 2.50"}, "to_the_nearest_other_copy_Å": "2.65 to 3.20", "copies_under_a_slab_atom": 5, "work_function_eV": 3.93, "largest_move_of_a_slab_atom_Å": 1.67, "the_last_copy_is_bonded": "N to 2 Al and 1 Ta", "the_last_copy's_wavenumbers_cm-1": "404 529 829", "structure_Å": "N -0.07 2.86 0.88; N 5.55 2.83 0.93; N 4.39 8.17 0.12; N -1.12 8.42 0.27; N -0.34 6.04 1.37; N 5.10 5.92 1.33; N 7.31 6.42 -0.24; N 1.81 6.57 -0.24; N 10.40 -0.81 0.57; N 4.81 -0.33 0.25; N 7.07 9.18 0.51; N 1.89 9.16 1.01; N -0.36 10.96 -0.40; N 5.47 10.96 -1.13; N 8.23 0.97 0.68; N 2.69 1.22 0.72"}}, {"copies": 17, "per_nm²": 12.2, "mean_of_all_copies_eV": {"rev-vdW-DF2": -0.87, "r²SCAN+rVV10": -0.94, "optB88-vdW": -1.0, "RPBE": -0.34}, "in_rev-vdW-DF2": {"copies_by_their_bonds": {"N to 3 Al and 1 Ta": 7, "N to 2 Al and 1 Ta": 6, "N to 2 Al": 2, "N to 3 Al": 1, "N to 4 Al and 1 Ta": 1}, "bonds_to_the_slab_Å": {"N–Al": "1.73 to 2.10", "N–Ta": "1.89 to 2.59"}, "to_the_nearest_other_copy_Å": "2.65 to 3.13", "copies_under_a_slab_atom": 10, "work_function_eV": 4.74, "moment_of_the_cell_μB": 0.43, "largest_move_of_a_slab_atom_Å": 1.78, "the_last_copy_is_bonded": "N to 2 Al and 1 Ta", "the_last_copy's_wavenumbers_cm-1": "432 572 701", "structure_Å": "N 8.82 4.53 0.01; N 8.00 2.00 1.40; N 1.66 4.25 0.03; N 5.48 10.48 0.26; N 8.50 9.81 0.35; N 1.70 1.50 -0.61; N 3.76 12.63 0.14; N -0.06 6.17 0.68; N 0.80 8.95 0.02; N 2.75 10.48 2.19; N 0.14 2.30 2.14; N 7.14 12.77 0.31; N 0.13 11.57 0.46; N 2.96 7.11 0.68; N 4.92 2.39 0.90; N 8.08 7.12 0.51; N 5.77 5.32 0.48"}}], "denser_layers": "With 18 copies PET-MAD's relaxations left no such layer: one of the slab's atoms left its site (37 starts); two copies came within bonding distance (27 starts). DFT didn't try that count. So the last row is where the search ended, and a real layer may saturate before or after it.", "unevenness": "In rev-vdW-DF2 these counts lie above patches of a thinner and a denser layer: 6 (0.41 eV a cell), 9 (0.91 eV a cell), 12 (1.23 eV a cell), 15 (1.98 eV a cell). Either the copies gather into islands, or the denser layer rebuilds the face, or the cell or the search missed a lower arrangement.", "lower_structures": ["In rev-vdW-DF2, with 12 in the cell, a start in which one of the slab's atoms left its site ended 0.53 eV a cell lower, so that layer is at best metastable.", "In rev-vdW-DF2, with 15 in the cell, a start in which one of the slab's atoms left its site ended 1.40 eV a cell lower, so that layer is at best metastable.", "In rev-vdW-DF2, with 16 in the cell, a start in which one of the slab's atoms left its site ended 0.42 eV a cell lower, so that layer is at best metastable.", "In rev-vdW-DF2, with 17 in the cell, a start in which one of the slab's atoms left its site ended 1.79 eV a cell lower, so that layer is at best metastable."], "whether_the_methods_agree_on_further_copies": {"margin_eV": 0.05, "on_each_member's_sign": {"agree": 2, "disagree": 0}, "on_each_pair's_order": {"agree": 1, "disagree": 0}}, "doubts": ["Some of these results are doubtful; see the notes after them."], "notes_on_the_results": {"doubts": ["With 6, 9, 12, 15, 16, 17 in the cell, atoms of the slab move by up to 1.8 Å, which the listed structures don't show. So those energies include a lifting of atoms or a rebuilding of the face, which wasn't searched for itself. They can lie several eV a cell above the lowest, so no further copy's energy is listed between such a row and the next."]}, "run_times": ["a search for a fragment's layers with the learned potential PET-MAD (102 atoms): 4,001 s on 16 vCPUs (AMD EPYC).", "anneals by molecular dynamics, and relaxations with a learned potential, and not DFT, 8 runs (85 to 101 atoms): 95 to 135 s each on one shared H100.", "relaxations with a learned potential, and not DFT, 8 runs (85 to 101 atoms): 1 to 3 s each on one shared H100.", "rev-vdW-DF2 relaxation of a slab in our DFT code, 32 runs (84 to 101 atoms): 35 to 459 s each on 16 vCPUs (AMD EPYC, Intel Xeon).", "rev-vdW-DF2 single point on a slab in our DFT code, with a search for lower electronic states, 10 runs (84 to 101 atoms): 15 to 657 s each on 16 vCPUs (AMD EPYC, Intel Xeon).", "r²SCAN+rVV10 single point on a slab in our DFT code, with a search for lower electronic states, 8 runs (84 to 100 atoms): 89 to 218 s each on 16 vCPUs (AMD EPYC).", "optB88-vdW single point on a slab in our DFT code, with a search for lower electronic states, 8 runs (84 to 100 atoms): 43 to 71 s each on 16 vCPUs (AMD EPYC, Intel Xeon).", "RPBE single point on a slab in our DFT code, with a search for lower electronic states, 8 runs (84 to 100 atoms): 25 to 117 s each on 16 vCPUs (AMD EPYC, Intel Xeon).", "rev-vdW-DF2 force constants of an adsorbate by finite differences in our DFT code, 8 runs (85 to 101 atoms): 109 to 158 s each on 16 vCPUs (AMD EPYC, Intel Xeon).", "r²SCAN+rVV10 single point on a slab in our DFT code, with a search for lower electronic states (101 atoms): 353 s on 32 vCPUs (AMD EPYC).", "optB88-vdW single point on a slab in our DFT code, with a search for lower electronic states (101 atoms): 322 s on 32 vCPUs (Intel Xeon).", "RPBE single point on a slab in our DFT code, with a search for lower electronic states (101 atoms): 139 s on 32 vCPUs (Intel Xeon)."]}